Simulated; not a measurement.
{"formula": "MgHg2Te3", "space_group": "Cc", "property": "effective masses", "method": {"name": "r²SCAN+rVV10 without spin–orbit coupling or phonons, as the bare bands' conductivity masses, averaged over each edge's carriers at 300 K", "program": "The DFT code and BoltzTraP2 26.3.1", "known_error": "In our tests against HSE06 with spin–orbit coupling, r²SCAN's mean masses were 8% off for the electrons of 12 semiconductors and 13% off for the holes of nine, which were mostly too light."}, "notes": ["A carrier's mass is the harmonic mean over directions.", "The distance to the next band is the least at one k-point, among the states within 0.1 eV of the edge.", "Spin–orbit coupling on its heavy atoms can change the masses markedly.", "The remaining notes are on the crystal's structure and ground state.", "The ground state's two gaps alone don't show whether spin–orbit coupling has inverted the bands.", "Without spin–orbit coupling, a narrow gap in r²SCAN+rVV10 of a compound of Sb, Te, Hg or Tl can be too wide as well as too narrow.", "With spin–orbit coupling a gap in r²SCAN+rVV10 is usually too narrow, unless the bands are inverted, so it needn't be nearer the real one than the gap without."], "structure": {"cell": {"a": 7.952, "b": 13.764, "c": 7.976, "beta": 109.63}, "sites": [["Mg", "4a", 0, 0.0832, 0], ["Hg", "4a", 0.0017, 0.4171, 1.0021], ["Hg", "4a", 0.0029, 0.2491, 0.504], ["Te", "4a", 0.3723, 0.0841, 0.1258], ["Te", "4a", 0.3799, 0.252, 0.6274], ["Te", "4a", 0.3798, 0.4196, 0.1303]], "relaxed_in": "r²SCAN+rVV10", "starting_structure": "a calculated one from the Open Quantum Materials Database"}, "values": {"electron_mass_mₑ": 0.079, "electron_masses_by_direction_mₑ": {"at 14° from [101]": 0.077, "at 14° from [10−1]": 0.079, "along b": 0.081}, "electron_density_of_states_mass_mₑ": 0.072, "effective_density_of_conduction_states_at_300_K_per_cm3": 4.8e+17, "conduction_bottom_at": "Γ", "distance_to_the_next_conduction_band_eV": 0.85, "hole_mass_mₑ": 0.62, "hole_masses_by_direction_mₑ": {"at 12° from the normal to the bc plane": 0.52, "at 12° from c": 0.64, "along b": 0.73}, "hole_density_of_states_mass_mₑ": 1.4, "effective_density_of_valence_states_at_300_K_per_cm3": 4.3e+19, "valence_top_at": "Γ", "distance_to_the_next_valence_band_eV": 0.0}, "ground_state": {"method": "r²SCAN+rVV10", "program": "dft", "energy_above_hull_meV_per_atom": 13, "magnetic_order": "none"}, "run_times": {"this_property": ["r²SCAN+rVV10 single point with band energies, 4 runs (12 atoms, 63 k-points): from 4 s (bands at 46 k-points) to 5 s (bands at 320 k-points) on one H100 GPU, summing to 17 s.", "r²SCAN+rVV10 single point with band energies (12 atoms, 63 k-points, bands at 248 k-points): 5.0 min on 4 vCPUs (Intel Xeon Platinum 8375C).", "r²SCAN+rVV10 single point with band energies (12 atoms, 63 k-points, bands at 264 k-points): 66 s on 16 vCPUs (Intel Xeon).", "BoltzTraP2, band interpolation and Boltzmann transport (12 atoms, 5 bands, 801 irreducible k-points): 23 s on 4 vCPUs (Intel Xeon).", "Together these used 39 vCPU-minutes and 17 s of an H100."]}}